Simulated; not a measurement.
{"material": "amorphous SiO₂/largely crystalline HfO₂ with an oxide layer of 50% Hg and 50% La", "family": "dipole layers between amorphous silica and largely crystalline hafnia", "design": {"dopant": "La", "codopant": "Hg", "share": 50}, "added_cations_1e14_per_cm2": {"Hg": 3.63, "La": 3.63}, "method": "Learned potentials made this structure. NEP89 quenched the two films, and PET-MAD relaxed them, and then, with every mass set to 25 u, melted the middle of the stack at 5000 K, held it at 3200 K for 4.5 ps, cooled it to 1400 K in 9 ps and then to 100 K, and relaxed it. r²SCAN at 500 eV (PAW, Γ point, dipole correction) then relaxed it for up to 12 steps, towards 0.12 eV/Å. Atoms tagged 0 stayed where the potentials put them, and those tagged 2 moved as one body. The undoped stacks' and crystalline oxides' values were calculated beforehand in the DFT code, with the same PAW files. A threshold shift is the vacuum step of a blank, which is the same stack with a layer of HfO₂, less this stack's.", "check_against_measurements": "This method missed its check: for six elements, differences between mean shifts were 0.32 V off, where 0.25 was allowed and predicting no change gives 0.44. That supports a large change's direction, and not its size. The other quantities are unchecked. No measured shift was compared for Hg.", "limits": "There is no silicon channel, gate metal or fixed charge, and the layer was put at the interface by hand. The potentials have no explicit long-range electrostatics. PET-MAD's energies favour large dipoles more than r²SCAN's do, so it probably exaggerates differences between layers. The slab's free faces can set its gap. The melt's height is fixed by an assumed volume for each oxide, which the added thickness mostly repeats.", "note": "This is one small glass. Its step scatters from glass to glass by 0.6 to 1.2 V, depending on the layer, so only the mean of many is a prediction. A state's shares are as the DFT code divides it among the atoms, and another division would give other shares.", "zero_of_the_shifts": "The blank only adds HfO₂ to HfO₂, which should shift nothing, yet its vacuum step lies 0.26 ± 0.05 V from that of the stack with no layer, for an unknown cause. So the zero of these shifts is unsure by about that much, and those from the blank were mostly more negative than the measured ones.", "r2SCAN": {"vacuum_step_hafnia_less_silica_eV": -1.16, "slab_gap_eV": 1.593, "highest_filled_state_shares": {"O": 0.96, "Si": 0.0, "Hf": 0.04, "La": 0.0, "Hg": 0.0}, "lowest_empty_state_shares": {"O": 0.48, "Si": 0.0, "Hf": 0.03, "La": 0.02, "Hg": 0.47}, "threshold_shift_V": 0.364, "largest_force_left_eV_per_angstrom": 0.889, "dopants": {"Hg": {"effective_coordination_number": 2.42, "oxygen_bond_angstrom": 2.11, "share_of_its_oxygens_on_Si": 0.22, "share_of_its_oxygens_on_Hf": 0.44}, "La": {"effective_coordination_number": 5.44, "oxygen_bond_angstrom": 2.44, "share_of_its_oxygens_on_Si": 0.55, "share_of_its_oxygens_on_Hf": 0.4}}, "Si_O_Si_bridges": 42, "oxygens_on_one_Si": 12, "O_O_bonds": 0}, "structure_from_the_learned_potentials": {"cell_angstrom": [10.5, 10.5, 29.0], "elements": "O Si O O Si O O O Si O O O Si Si O O Si O O Si Si Si O O O O O O O Si Si O O Si O Si Si O Si O O O O O O O Si O O Si O Si O Si O Si O O O Si O O O Si O O Si Si O O O O O O Hf O O Hf O Hf O Hf O O Hf O O O O O O Hf O O Hf Hf O O Hf O Hf O O O O O O Hf Hf Hf O Hf O Hf Hf O Hf O O O O Hf O O O Hf Hf O O Hf O O O Hf O O Hf O O O Hf O O O La Hg O O O O La O O Hg La Hg Hg O La O O O", "tags": "111010011110011110000000011011011100110100001000111110100110100100001011222122221211212122112121111122112111112221121122112212211222121112221221111111111111111111", "positions_angstrom": [[7.834, 5.97, 12.496], [7.818, 7.455, 11.986], [5.989, 6.182, 9.037], [5.727, 4.44, 7.224], [2.912, 8.101, 10.865], [9.86, 3.636, 5.824], [4.069, 10.345, 7.563], [7.647, 7.75, 10.397], [0.485, 1.641, 11.816], [6.812, 3.754, 9.491], [5.849, 7.498, 15.672], [3.89, 1.062, 5.22], [5.192, 7.603, 6.008], [7.215, 2.156, 9.496], [1.16, 4.906, 10.167], [3.292, 5.697, 8.967], [1.681, 6.035, 9.192], [2.062, 2.992, 5.573], [9.553, 6.292, 5.982], [6.739, 4.906, 8.381], [4.602, 10.347, 6.017], [10.162, 10.208, 6.45], [0.714, 2.523, 7.76], [4.682, 3.587, 5.136], [3.867, 2.398, 7.479], [5.802, 10.104, 14.786], [2.116, 1.586, 12.108], [0.279, 1.008, 5.653], [8.719, 2.05, 8.827], [8.469, 8.666, 9.308], [3.622, 2.554, 5.859], [1.687, 7.492, 10.0], [8.146, 9.233, 15.221], [7.062, 9.519, 14.01], [6.201, 0.14, 6.185], [4.479, 6.776, 8.852], [9.018, 9.452, 16.656], [0.486, 1.517, 10.202], [4.22, 1.172, 8.505], [3.418, 1.19, 9.875], [7.399, 4.626, 5.248], [4.439, 8.884, 5.31], [8.222, 4.952, 7.695], [5.248, 6.187, 5.213], [5.856, 1.41, 8.865], [1.017, 6.368, 7.689], [5.783, 4.693, 5.631], [9.318, 7.638, 8.318], [5.978, 4.719, 16.149], [2.418, 7.064, 13.707], [2.588, 9.638, 11.193], [3.214, 0.608, 11.386], [6.725, 8.177, 13.059], [8.778, 4.847, 6.148], [9.202, 8.32, 12.408], [7.301, 9.563, 6.688], [8.658, 9.953, 5.909], [0.016, 3.022, 12.398], [3.195, 7.317, 12.256], [10.303, 7.266, 7.073], [7.371, 1.784, 11.057], [10.142, 0.188, 8.004], [4.367, 7.405, 7.378], [9.085, 9.923, 11.977], [7.586, 9.566, 8.29], [0.325, 8.695, 6.42], [10.347, 1.604, 8.771], [0.586, 2.57, 6.145], [8.9, 7.993, 17.356], [6.732, 8.081, 6.285], [9.078, 9.796, 10.349], [4.273, 7.931, 9.978], [8.709, 9.384, 21.85], [5.21, 6.661, 22.049], [1.711, 8.135, 23.435], [10.481, 9.6, 16.001], [3.452, 1.74, 23.858], [10.456, 0.299, 22.328], [5.203, 4.132, 21.852], [10.457, 5.548, 22.335], [10.439, 5.516, 20.198], [5.212, 8.135, 23.439], [5.936, 8.221, 18.263], [10.342, 0.293, 12.436], [6.958, 0.297, 22.336], [1.905, 5.504, 18.241], [6.956, 1.737, 23.864], [7.662, 2.69, 19.049], [10.46, 9.43, 23.802], [1.708, 6.661, 22.047], [1.212, 8.004, 18.646], [6.82, 6.478, 17.16], [1.706, 1.411, 22.043], [5.043, 5.683, 18.259], [8.704, 2.884, 23.44], [1.743, 9.611, 19.746], [3.468, 7.767, 17.016], [10.473, 0.043, 20.178], [8.708, 4.275, 19.638], [0.718, 6.83, 16.309], [1.704, 2.883, 23.436], [6.963, 9.431, 23.812], [3.342, 10.17, 15.999], [8.056, 6.076, 15.504], [3.459, 6.991, 23.858], [1.919, 10.462, 17.965], [8.652, 0.185, 17.636], [5.198, 4.225, 19.715], [1.193, 3.867, 19.434], [3.38, 6.754, 18.774], [10.456, 1.736, 23.86], [3.458, 5.548, 22.334], [8.709, 6.662, 22.048], [3.482, 1.342, 17.739], [4.996, 9.112, 16.473], [8.707, 1.414, 22.046], [10.358, 6.44, 18.071], [3.495, 0.266, 20.146], [3.462, 9.433, 23.81], [10.461, 6.989, 23.863], [7.825, 10.434, 12.882], [8.721, 1.036, 19.445], [5.215, 9.382, 21.854], [5.208, 1.41, 22.05], [6.926, 5.113, 20.295], [8.711, 8.135, 23.436], [6.957, 5.546, 22.337], [3.439, 6.047, 14.453], [1.614, 3.641, 14.682], [3.457, 0.297, 22.333], [6.947, 4.179, 23.813], [1.714, 9.382, 21.849], [3.482, 5.202, 20.243], [5.204, 2.885, 23.438], [7.005, 0.132, 20.195], [10.122, 2.666, 19.928], [5.282, 9.585, 19.672], [8.698, 4.134, 21.855], [6.961, 6.987, 23.864], [1.704, 4.132, 21.853], [1.793, 8.886, 16.473], [10.449, 4.179, 23.809], [3.453, 4.182, 23.81], [4.609, 3.991, 12.935], [2.986, 4.453, 16.232], [10.157, 3.186, 15.135], [4.622, 2.628, 18.851], [2.105, 2.801, 18.066], [4.502, 0.668, 12.329], [8.332, 5.818, 18.328], [1.986, 4.308, 12.33], [3.932, 2.32, 16.037], [5.11, 0.075, 17.934], [7.738, 3.567, 15.856], [5.884, 5.821, 14.002], [6.011, 2.88, 12.054], [4.121, 1.387, 14.245], [3.585, 8.304, 19.94], [9.772, 7.137, 14.598], [10.237, 4.348, 18.024], [1.068, 6.241, 13.29], [1.985, 8.395, 14.471]]}, "structure_after_r2SCAN": {"cell_angstrom": [10.5, 10.5, 29.0], "elements": "O Si O O Si O O O Si O O O Si Si O O Si O O Si Si Si O O O O O O O Si Si O O Si O Si Si O Si O O O O O O O Si O O Si O Si O Si O Si O O O Si O O O Si O O Si Si O O O O O O Hf O O Hf O Hf O Hf O O Hf O O O O O O Hf O O Hf Hf O O Hf O Hf O O O O O O Hf Hf Hf O Hf O Hf Hf O Hf O O O O Hf O O O Hf Hf O O Hf O O O Hf O O Hf O O O Hf O O O La Hg O O O O La O O Hg La Hg Hg O La O O O", "tags": "111010011110011110000000011011011100110100001000111110100110100100001011222122221211212122112121111122112111112221121122112212211222121112221221111111111111111111", "positions_angstrom": [[8.102, 5.851, 12.468], [7.894, 7.311, 11.897], [5.981, 6.168, 9.06], [5.727, 4.44, 7.224], [2.874, 8.034, 10.815], [9.86, 3.636, 5.824], [4.069, 10.345, 7.563], [7.674, 7.658, 10.344], [0.43, 1.558, 11.853], [6.817, 3.737, 9.498], [6.156, 7.128, 15.61], [3.89, 1.062, 5.22], [5.192, 7.603, 6.008], [7.23, 2.142, 9.45], [1.156, 4.77, 10.058], [3.304, 5.679, 8.982], [1.672, 5.969, 9.158], [2.062, 2.992, 5.573], [9.553, 6.292, 5.982], [6.739, 4.906, 8.381], [4.602, 10.347, 6.017], [10.162, 10.208, 6.45], [0.714, 2.523, 7.76], [4.682, 3.587, 5.136], [3.867, 2.398, 7.479], [5.741, 9.697, 14.705], [2.078, 1.442, 12.101], [0.279, 1.008, 5.653], [8.72, 2.06, 8.774], [8.464, 8.643, 9.283], [3.622, 2.554, 5.859], [1.633, 7.382, 10.025], [8.156, 8.911, 15.031], [7.02, 9.22, 13.881], [6.201, 0.14, 6.185], [4.479, 6.776, 8.852], [8.97, 8.969, 16.465], [0.428, 1.469, 10.227], [4.22, 1.172, 8.505], [3.367, 1.153, 9.851], [7.399, 4.626, 5.248], [4.439, 8.884, 5.31], [8.222, 4.952, 7.695], [5.248, 6.187, 5.213], [5.842, 1.413, 8.883], [1.017, 6.368, 7.689], [5.783, 4.693, 5.631], [9.318, 7.638, 8.318], [5.941, 4.425, 15.99], [2.568, 6.83, 13.592], [2.46, 9.546, 11.139], [3.146, 0.481, 11.316], [6.7, 7.9, 12.923], [8.778, 4.847, 6.148], [9.215, 8.236, 12.374], [7.301, 9.563, 6.688], [8.658, 9.953, 5.909], [0.059, 2.961, 12.441], [3.254, 7.23, 12.17], [10.303, 7.266, 7.073], [7.442, 1.673, 10.992], [10.142, 0.188, 8.004], [4.367, 7.405, 7.378], [9.039, 9.846, 11.948], [7.586, 9.566, 8.29], [0.325, 8.695, 6.42], [10.347, 1.604, 8.771], [0.586, 2.57, 6.145], [8.786, 7.471, 17.07], [6.732, 8.081, 6.285], [9.074, 9.746, 10.336], [4.235, 7.956, 9.932], [8.665, 8.861, 21.7], [5.166, 6.138, 21.899], [1.667, 7.612, 23.284], [10.466, 9.126, 15.906], [3.408, 1.217, 23.708], [10.412, -0.224, 22.178], [5.159, 3.609, 21.702], [10.413, 5.025, 22.185], [10.412, 5.002, 19.972], [5.168, 7.612, 23.289], [5.903, 7.72, 18.206], [10.251, 0.235, 12.476], [6.914, -0.226, 22.186], [1.842, 5.066, 18.054], [6.912, 1.214, 23.714], [7.866, 2.263, 18.492], [10.416, 8.908, 23.652], [1.664, 6.138, 21.897], [1.148, 7.544, 18.527], [6.774, 6.078, 17.19], [1.662, 0.888, 21.892], [4.995, 5.23, 18.184], [8.66, 2.361, 23.289], [1.714, 9.146, 19.608], [3.478, 7.312, 16.899], [10.407, -0.445, 20.014], [8.726, 3.805, 19.524], [0.719, 6.451, 16.138], [1.66, 2.36, 23.286], [6.919, 8.908, 23.662], [3.367, 9.773, 15.941], [8.412, 5.131, 15.463], [3.415, 6.468, 23.708], [1.887, 10.036, 17.855], [8.622, -0.36, 17.525], [5.111, 3.736, 19.606], [1.302, 3.488, 19.373], [3.293, 6.305, 18.636], [10.412, 1.213, 23.71], [3.414, 5.025, 22.183], [8.665, 6.139, 21.898], [3.484, 0.861, 17.592], [5.013, 8.666, 16.35], [8.663, 0.891, 21.896], [10.327, 6.042, 17.856], [3.479, -0.21, 20.004], [3.418, 8.91, 23.66], [10.417, 6.466, 23.713], [7.711, 10.25, 12.819], [8.747, 0.544, 19.269], [5.171, 8.859, 21.703], [5.164, 0.887, 21.9], [6.877, 4.476, 20.131], [8.667, 7.612, 23.286], [6.913, 5.024, 22.187], [3.673, 5.912, 14.335], [1.853, 3.409, 14.528], [3.413, -0.226, 22.182], [6.903, 3.656, 23.663], [1.67, 8.859, 21.699], [3.324, 4.637, 20.059], [5.16, 2.362, 23.288], [6.991, -0.281, 20.027], [10.16, 2.246, 19.748], [5.249, 9.124, 19.563], [8.654, 3.611, 21.705], [6.917, 6.464, 23.714], [1.66, 3.609, 21.703], [1.795, 8.489, 16.345], [10.405, 3.656, 23.659], [3.409, 3.659, 23.66], [4.664, 3.697, 13.007], [3.402, 4.125, 16.011], [10.668, 3.331, 15.662], [4.775, 2.105, 18.714], [2.23, 2.398, 18.053], [4.484, 0.456, 12.194], [8.317, 5.427, 18.327], [2.051, 4.074, 12.098], [4.013, 1.877, 15.968], [5.114, -0.417, 17.813], [7.838, 3.198, 16.512], [6.114, 5.409, 13.879], [6.018, 2.596, 12.044], [4.14, 1.028, 14.128], [3.514, 7.843, 19.796], [9.871, 6.729, 14.321], [10.193, 3.875, 17.706], [1.241, 5.955, 13.188], [1.984, 8.089, 14.38]]}, "run_times": ["melt and quench of 2 cells with the learned potential PET-MAD, 64 runs (162 atoms): 2,483 to 5,645 s each on 4 vCPUs (AMD EPYC, Intel Xeon).", "r²SCAN relaxation, 117 runs (162 atoms): 129 to 1,489 s each on 16 vCPUs (AMD EPYC, Intel Xeon).", "HSE06 single point, 3 runs (162 atoms): 426 to 849 s each on 16 vCPUs (AMD EPYC, Intel Xeon)."]}